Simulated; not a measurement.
{"formula": "Bi7Nb3O18", "space_group": "P1", "property": "point defect", "of": {"defect": "Bi on Nb's site", "site": ["Nb", "1a", 0.828, 0.6408, 0.7931]}, "method": {"name": "r²SCAN supercell at one k-point, searched from several starting structures in PBEsol, corrected for its size, and set against HSE06's band edges", "program": "VASP 6.6.1, with our DFT code for the band edges and the permittivity, and pydefect 0.10.1 for the correction", "known_error": "This sort of defect wasn't checked systematically, but donors' levels deeper than 0.1 eV were 0.4 eV from measured ones on average, and anion vacancies' 0.6 eV; formation energies were 0.5 eV off for Schottky and Frenkel pairs, nearly all in halides, and a like calculation of neutral oxygen vacancies was 0.8 eV off."}, "notes": ["An electron that might trap itself beside it wasn't sought. This Bi has no valence electron left to give once the defect's charge is 0, so at +2 the further holes are on the host's atoms, some of which may have formed a new bond. Only the nearest neighbours are listed, so longer bonds may be left out."], "caution": "Some of these results are doubtful; see the notes after them.", "structure": {"cell": {"a": 6.668, "b": 7.623, "c": 16.656, "alpha": 103.24, "beta": 94.14, "gamma": 89.88}, "sites": [["Bi", "1a", 0, 0, 0], ["Bi", "1a", 0.0015, 0.4763, 0.9748], ["Bi", "1a", 0.1232, 0.5371, 0.6171], ["Bi", "1a", 0.1406, 0.034, 0.585], ["Bi", "1a", 0.2925, 0.9032, 0.7952], ["Bi", "1a", 0.3558, 0.3866, 0.7932], ["Bi", "1a", 0.4653, 0.7543, 0.0148], ["Bi", "1a", 0.4717, 0.2506, 0.0156], ["Bi", "1a", 0.6207, 0.8027, 0.6151], ["Bi", "1a", 0.6341, 0.2884, 0.5858], ["Bi", "1a", 0.6558, 0.0942, 0.1995], ["Bi", "1a", 0.7116, 0.5876, 0.1878], ["Bi", "1a", 0.9094, 0.7052, 0.4107], ["Bi", "1a", 0.9807, 0.2176, 0.4032], ["Nb", "1a", 0.1827, 0.8373, 0.1869], ["Nb", "1a", 0.1871, 0.3336, 0.1899], ["Nb", "1a", 0.4289, 0.4612, 0.4153], ["Nb", "1a", 0.4283, 0.9552, 0.409], ["Nb", "1a", 0.828, 0.6408, 0.7931], ["Nb", "1a", 0.832, 0.1337, 0.7889], ["O", "1a", 0.1171, 0.5028, 0.4337], ["O", "1a", 0.1224, 0.9274, 0.4429], ["O", "1a", 0.1278, 0.5774, 0.7581], ["O", "1a", 0.1327, 0.1736, 0.7752], ["O", "1a", 0.1322, 0.5953, 0.1989], ["O", "1a", 0.1592, 0.312, 0.0578], ["O", "1a", 0.1628, 0.7367, 0.0595], ["O", "1a", 0.2405, 0.0745, 0.1568], ["O", "1a", 0.2865, 0.8257, 0.6622], ["O", "1a", 0.3016, 0.9282, 0.2965], ["O", "1a", 0.3054, 0.9779, 0.9635], ["O", "1a", 0.3088, 0.3613, 0.2959], ["O", "1a", 0.3125, 0.4678, 0.9316], ["O", "1a", 0.3326, 0.3179, 0.644], ["O", "1a", 0.3511, 0.217, 0.4355], ["O", "1a", 0.4593, 0.9723, 0.5348], ["O", "1a", 0.4656, 0.6941, 0.39], ["O", "1a", 0.4696, 0.562, 0.5333], ["O", "1a", 0.4891, 0.3628, 0.1545], ["O", "1a", 0.4911, 0.7858, 0.1557], ["O", "1a", 0.5519, 0.0939, 0.8005], ["O", "1a", 0.5569, 0.6995, 0.7945], ["O", "1a", 0.6403, 0.0342, 0.0708], ["O", "1a", 0.6926, 1.0045, 0.3986], ["O", "1a", 0.6964, 0.3936, 0.3994], ["O", "1a", 0.7347, 0.5231, 0.0625], ["O", "1a", 0.7759, 0.1363, 0.6702], ["O", "1a", 0.7879, 0.5348, 0.6638], ["O", "1a", 0.8018, 0.4079, 0.8187], ["O", "1a", 0.8816, 0.7772, 0.5374], ["O", "1a", 0.8963, 0.8797, 0.7609], ["O", "1a", 0.9068, 0.1592, 0.9102], ["O", "1a", 0.9094, 0.8968, 0.1963], ["O", "1a", 0.9101, 0.2941, 0.2004], ["O", "1a", 0.9254, 0.7499, 0.9043], ["O", "1a", 0.9693, 0.2602, 0.5312]], "relaxed_in": "r²SCAN", "starting_structure": "a guess, made by putting other elements into another crystal's structure, and relaxing or resizing it with learned potentials"}, "values": {"stable_charges": null, "transition_levels": null}, "ground_state": {"method": "r²SCAN", "program": "our DFT code", "energy_above_hull_meV_per_atom": 1, "magnetic_order": "none"}, "notes_on_the_results": {"notes": ["Charges from +2 to −2 were calculated, in a supercell of 112 atoms whose images lie 10.1 Å apart. There, at one mean-value k-point, away from Γ, VASP relaxed 17 defect structures with PBEsol, and then, with r²SCAN, the best at each charge that the defect held. A relaxation stops, often at its first step in the second functional, once it is predicted to gain under 4 meV more in the first or 8 meV in the second, and that gain is counted. One that runs out of steps may have up to 50 meV left. The size correction (after Kumagai and Oba) uses a static permittivity of 44 to 188 by axis. Of three sites it is on the one that is lowest at a charge of 0, by 0.04 and 0.10 eV in PBEsol. Its other charges were started only there, and on another site its levels may differ. Of the six sites that Nb has, only three were calculated.", "The band edges are HSE06's, by our DFT code, 3.3 eV apart. Aligned by the mean electrostatic potential, HSE06's valence-band top lies 0.46 eV below r²SCAN's, and its conduction-band bottom 0.32 eV above r²SCAN's, whose gap is 2.47 eV with the supercell's settings. These values leave out spin–orbit coupling, which hardly changes the ground state's gap. Unless it is said below, a deep level stays put while those edges move, so its depth changes by that edge's shift.", "The defect's levels aren't settled, since the search for a trapped hole found only one that has at most a quarter of its orbital on any one atom, and whose depth this method can't give. Such a carrier can still be a small polaron that one atom shares with its neighbours. By r²SCAN or r²SCAN+rVV10, with the self-interaction taken out, most that we examined had over two thirds of their orbital on seven atoms.", "What follows is what came out all the same, and none of it is settled. As the Fermi level rises through the gap, the defect's charge goes from +2 to 0, then −2. (+2/0) isn't settled: at a charge of +1, its electron might trap itself in so polar a crystal, and no distortion that would trap it was calculated. Whatever that state's energy, the charges +2 and 0 cross 0.87 eV above the valence-band top and 2.38 eV below the conduction-band bottom. The charge of 0 may not be stable at all, since the state at a charge of +1 may lie lower. (0/−2) lies 1.55 eV above the valence-band top and 1.70 eV below the conduction-band bottom. It takes more than one electron at once (negative U), and there the charge −1 lies 0.31 eV higher.", "At a charge of 0, it has 6 O at 2.06 to 2.14 Å, where Nb had 6 O at 1.86 to 2.15 Å. At a charge of +2, it has 6 O at 2.07 to 2.13 Å, where Nb had 6 O at 1.86 to 2.15 Å. At a charge of −2, it has 6 O at 2.23 to 2.37 Å, where Nb had 6 O at 1.86 to 2.15 Å, and 2 O atoms have moved 0.8 to 0.9 Å away from the defect's site.", "Formation energy, not settled: 0.41 eV with the Fermi level in mid-gap (−1.18 eV at the valence-band top and −2.84 eV at the conduction-band bottom), under the conditions of growth that favour the defect most, with chemical potentials, counted from the elements at 0 K, of −1.58 eV for Bi and −7.87 eV for Nb, in equilibrium with O₂ gas at 1000 K and 1 bar and solid Bi₃NbO₇ (structure by analogy). Under the conditions that favour it least, it costs 1.05 eV more. Where the energy is below zero, the defect would form until it had moved the Fermi level.", "At a charge of −1 the defect can capture a hole from the valence-band top, which frees 1.86 eV. Its luminescence isn't settled, since its levels aren't, so these numbers are only for information. The atoms then move, by 11.8 amu^½ Å in mass-weighted distance, and give 1.03 eV to phonons, so the emission peaks at 0.84 eV. Of that relaxation, 0.21 eV is the correction for the cell's size, mostly for the ions' polarisation beyond it. The motion and its forces are only those within the cell. By the forces that set off that motion, the phonons' mean energy is 46 meV, and so the Huang–Rhys factor is 22. That makes the band 0.51 eV wide at half its height in the cold, and 0.61 eV at 300 K. The two states' parabolas cross 0.17 eV up, which is the classical barrier to capture without light. Any error in HSE06's gap passes into these energies. This capture is at the level (0/−1), 1.86 eV above the valence-band top and 1.39 eV below the conduction-band bottom. That isn't among the levels above, since the state at a charge of −1 misses being stable by 0.31 eV where it comes nearest. In that state, with one unpaired electron and 83% of the atoms' spin on one Bi and six O, it has 6 O at 2.18 to 2.25 Å, where Nb had 6 O at 1.86 to 2.15 Å, and one O atom has moved 0.8 Å off its site.", "These further numbers aren't settled. A state at a charge of +1 isn't counted, since a carrier might trap itself more deeply. If it is counted, then by r²SCAN's own states, at +2, +1, 0, −1 and −2, the metastable (+2/+1) lies 1.46 eV above the valence-band top. A carrier in a wide orbital is counted from its band edge there, and moves with it from r²SCAN to HSE06. The energy of a hole in a wide orbital depends on the cell. At its one k-point, the perfect crystal's highest filled level lies 0.00 eV below the valence-band top. At a charge of +1 the search for a trapped hole found one that is bound by 0.61 eV, but only 23% of it lies on its leading atom. The distortion that traps the hole costs 0.68 eV, so that its light would peak at 1.96 eV.", "The remaining notes are on the crystal's structure and ground state.", "Without spin–orbit coupling, a wide gap in r²SCAN of an oxide of Bi is typically within about 10% of the measured edge of absorption."]}, "run_times": {"this_property": ["Our DFT code, r²SCAN single point (56 atoms, 12 k-points): 19 s on 16 vCPUs (AMD EPYC).", "Our DFT code, HSE06 single point with band energies (56 atoms, 12 k-points, bands at 2 k-points): 11 min on 32 vCPUs (AMD EPYC).", "Our DFT code, r²SCAN single point with band energies (56 atoms, 32 k-points, bands at 4 k-points): 67 s on 16 vCPUs (Intel Xeon).", "Our DFT code, r²SCAN DFPT Γ-point phonons, permittivity and Born charges with their ground state (56 atoms, 24 k-points, further k-points of its own for the field's response): 92 min on 16 vCPUs (AMD EPYC).", "pydefect, finite-size charge corrections, 26 runs: 2 to 11 s each on 4 vCPUs, summing to 97 s.", "Its runs, timed or not, include those on the perfect crystal, and any on an element, but not those behind its hull of competing phases."]}}